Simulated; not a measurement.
{"molecule": "NbCl4(OSiMe3)", "what": "How tetrachloro(trimethylsiloxo)niobium ionises, takes up an electron and breaks into ions, in the gas", "formula": "C3H9Cl4NbOSi", "ligands": {"OSiMe3": "trimethylsiloxo"}, "about": "Each species is calculated as one molecule in vacuum, in its lowest form found. Molecules are chosen to fill series, and some have never been made.", "series": ["The ions of NbCl4X, in the gas", "Ions by the loss of Cl from NbCl4X, in the gas", "Ions by the loss of X from NbCl4X, in the gas"], "method": {"program": "PySCF 2.15.1, with density fitting. Our own code converges most of its orbitals, by direct minimisation, moves the atoms, and does some of its sums in a faster order.", "structures": "Relaxed in ωB97X-D3(BJ) and def2-TZVP (def2-SVP on C and H past 12 atoms), with core potentials beyond Kr, and with diffuse s and p functions for an anion. Differences of its forces gave the harmonic vibrations. Hirshfeld's charges and spins rest on spherical, spin-restricted Hartree–Fock atoms in their ground configurations, with fractional fillings.", "search": "A neutral's shapes, conformers and spins were searched with the learned potential OrbMol-v2, and then with DFT. Each ion was relaxed in its likely spins, first in def2-SVP, from the neutral's structure, from forms that the potential proposed and, with up to 8 atoms, from stretched and bent ones. It's the lowest form that any start reached, even if its bonds changed. Other isomers weren't searched for, and may lie lower.", "energies": "Differences of single points on those structures, with all electrons and scalar relativity (X2C), in x2c-TZVPPall with diffuse s, p and d functions (on H, x2c-TZVPall with a diffuse s). Each electronic state is the lowest found in ωB97X-D3(BJ), and the other methods start from it. Open shells are unrestricted, and so is a singlet where that was found to lower it. The main method is ωB97M-V, whose VV10 term is added after convergence, and B2GP-PLYP is a double hybrid. Each species has the spin that is lowest in ωB97M-V, unless all three other functionals put another lower. PBE0, and r²SCAN more so, tend to spread a hole or an extra electron too widely, which makes such ions too stable. An anion counts only if it holds its electron, in ωB97M-V and at its own structure, since the energy of one that doesn't depends on the basis.", "shared_terms": "Every method's value includes the same spin–orbit shift, from two-component X2C with Boettger's screening, in a split-valence basis, with 30% exact and 70% non-collinear Slater exchange, whose spin part is scaled where a transition metal's spin would otherwise change. In tests that scaling itself lowered a state by up to 0.14 eV (2% of an ionisation energy), and which states had it isn't recorded. The shift can also miss much of a degenerate level's lowering, which matters most in small radicals of heavy metals. Adiabatic values and thresholds are for 0 K, with the same unscaled zero-point energies. Vertical ones have none. An affinity is positive where the anion lies below the neutral.", "neutrals_whose_search_was_refined_in_PBE0-D3(BJ)_in_dft": ["NbCl4(OSiMe3)", "NbCl4", "OSiMe3"]}, "checks_against_measurements": ["On 24 measured vertical ionisation energies of transition metals' compounds (d⁰ and d¹⁰ halides and oxides, metallocenes and two carbonyls), ωB97M-V is off by a mean of 0.22 eV (2.3%), which passes the limit of 5% that was set beforehand, as do its trends. It had no case like this one, so this counts as unchecked.", "On 23 measured adiabatic ionisation energies of transition metals' compounds (small oxides, carbonyls, Cp compounds and three monofluorides), ωB97M-V is off by a mean of 0.22 eV (2.9%), which passes the limit of 5% that was set beforehand, as do its trends. It had no case like this one, so this counts as unchecked.", "On 36 measured adiabatic electron affinities of transition metals' compounds (mostly oxides and carbonyls, with only two halides), ωB97M-V is off by a mean of 0.20 eV (9.8%), which passes the limit of 12% that was set beforehand, as do its trends. It had no case like this one, so this counts as unchecked.", "On 14 measured vertical detachment energies (two thirds of them of metal halides' closed-shell anions), ωB97M-V is off by a mean of 0.13 eV (2.7%), but that is too few to judge. It gave no value for 1 more. Its mean signed error is -2.0%, and its largest is 0.22 eV. Its differences between related molecules are 17% off, and 5 of the 5 that are clearly not zero have the right sign. The other methods' mean errors are PBE0-D3(BJ) 11.1% on 14, r²SCAN-D4 15.0% on 14, B2GP-PLYP-D3(BJ) 5.4% on 14, CCSD(T) 1.2% on 14.", "On 16 measured thresholds of dissociative ionisation (of halomethanes, three hydrides and three carbonyls), ωB97M-V is off by a mean of 0.25 eV (2.1%), which passes the limit of 3% that was set beforehand, as do its trends. It had no case like this one, so this counts as unchecked.", "Vertical affinities and the other thresholds have no check of their own."], "check_of_the_search": "120 of these molecules, of up to 25 atoms, were drawn at random and calculated again from other starts, with twice the search. Of 63 main-group ones, 59 kept their ionisation energies and adiabatic affinity within 0.05 eV (about 0.5% of an ionisation energy), and in 1 a value changed by over 0.2 eV or only one search found the ion. Of 57 with a transition metal, 54 kept their ionisation energies and adiabatic affinity within 0.05 eV (about 0.5% of an ionisation energy), and in none a value changed by over 0.2 eV or only one search found the ion.", "check_in_a_second_code": "Psi4 1.11 repeated ωB97M-V's single points for 56 small molecules drawn at random, from its own first guess and with no search for the electronic state. Of 99 adiabatic ionisation energies and affinities, 88 agree within 0.02 eV (about 0.2% of an ionisation energy, or 1% of an affinity), and 9 differ by over 0.1 eV. In 8 of those Psi4's total energies are the higher, as they would be if it stopped in a higher state. The median difference is 0.3 meV. ", "ionisation": {"vertical_ionisation_energy": {"eV": {"ωB97M-V": 10.56, "PBE0-D3(BJ)": 10.04, "r²SCAN-D4": 9.66, "B2GP-PLYP-D3(BJ)": 10.44}, "agreement": "They agree on its sign, and span 0.90 eV (9% of ωB97M-V's).", "of_which_eV": {"spin–orbit": -0.01}}, "adiabatic_ionisation_energy": {"eV": {"ωB97M-V": 9.47, "PBE0-D3(BJ)": 9.29, "r²SCAN-D4": 9.26, "B2GP-PLYP-D3(BJ)": 9.41}, "agreement": "They agree on its sign, and span 0.21 eV (2% of ωB97M-V's).", "of_which_eV": {"zero-point": 0.0, "spin–orbit": 0.0}}, "the_ion's_relaxation_from_the_neutral's_structure_in_ωB97M-V_eV": -1.1, "the_orbital_that_is_emptied_in_ωB97M-V": {"percent_on": {"Cl 3p": 99}, "rms_radius_Å": 2.4, "without_that_electron_it_is_a": "doublet"}}, "attachment": {"vertical_electron_affinity": {"eV": {"ωB97M-V": 2.57, "PBE0-D3(BJ)": 2.35, "r²SCAN-D4": 2.1, "B2GP-PLYP-D3(BJ)": 2.26}, "agreement": "They agree on its sign, and span 0.47 eV (18% of ωB97M-V's).", "of_which_eV": {"spin–orbit": 0.0}}, "adiabatic_electron_affinity": {"eV": {"ωB97M-V": 3.01, "PBE0-D3(BJ)": 2.75, "r²SCAN-D4": 2.57, "B2GP-PLYP-D3(BJ)": 2.69}, "agreement": "They agree on its sign, and span 0.44 eV (15% of ωB97M-V's).", "of_which_eV": {"zero-point": 0.03, "spin–orbit": 0.0}}, "anion's_vertical_detachment_energy": {"eV": {"ωB97M-V": 3.33, "PBE0-D3(BJ)": 3.06, "r²SCAN-D4": 2.77, "B2GP-PLYP-D3(BJ)": 2.95}, "agreement": "They agree on its sign, and span 0.56 eV (17% of ωB97M-V's).", "of_which_eV": {"spin–orbit": 0.0}}, "the_ion's_relaxation_from_the_neutral's_structure_in_ωB97M-V_eV": -0.41, "the_extra_electron's_orbital_in_the_relaxed_anion_in_ωB97M-V": {"percent_on": {"Nb 4d": 68, "Cl 3p": 26, "beyond the free atoms' filled and partly filled shells": 6}, "rms_radius_Å": 1.6, "without_that_electron_it_is_a": "singlet"}}, "breaking": {"a_threshold_is": "The least energy that an electron has to bring, for two parts at rest in their lowest forms. An ion can appear later than that, since no barrier or rate of breaking is calculated, and attachment happens only at the molecule's resonances, which aren't calculated either. A negative threshold means that the step gives out energy. To break a bond into neutrals or an ion pair, an electron usually has to excite the molecule first, which can take several eV more than the energy given. Only the breaks that are listed were calculated, and another, such as one within a ligand or the loss of H2 or HX, may need less.", "breaks": [{"parts": [{"species": "NbCl3(OSiMe3)", "name": "trichloro(trimethylsiloxo)niobium", "spins": {"NbCl3(OSiMe3)": "doublet", "NbCl3(OSiMe3)⁺": "singlet", "NbCl3(OSiMe3)⁻": "triplet"}, "in_ωB97M-V_eV": {"adiabatic ionisation energy": 6.92, "adiabatic electron affinity": 2.01}}, {"species": "Cl", "name": "chlorine atom", "spins": {"Cl": "doublet", "Cl⁺": "triplet", "Cl⁻": "singlet"}, "in_ωB97M-V_eV": {"adiabatic ionisation energy": 12.99, "adiabatic electron affinity": 3.59}}], "thresholds": [{"bond dissociation energy at 0 K": "NbCl4(OSiMe3) → NbCl3(OSiMe3) + Cl", "eV": {"ωB97M-V": 3.07, "PBE0-D3(BJ)": 3.2, "r²SCAN-D4": 3.43, "B2GP-PLYP-D3(BJ)": 3.31}, "agreement": "They agree on its sign, and span 0.36 eV (12% of ωB97M-V's).", "of_which_eV": {"zero-point": -0.05, "spin–orbit": -0.04}}, {"dissociative ionisation": "e⁻ + NbCl4(OSiMe3) → NbCl3(OSiMe3)⁺ + Cl + 2 e⁻", "eV": {"ωB97M-V": 9.98, "PBE0-D3(BJ)": 9.94, "r²SCAN-D4": 9.99, "B2GP-PLYP-D3(BJ)": 9.94}, "agreement": "They agree on its sign, and span 0.05 eV (1% of ωB97M-V's).", "of_which_eV": {"zero-point": -0.03, "spin–orbit": -0.04}, "dissociation_energy_of_NbCl4(OSiMe3)⁺_into_these_in_ωB97M-V_eV": 0.51}, {"dissociative ionisation": "e⁻ + NbCl4(OSiMe3) → NbCl3(OSiMe3) + Cl⁺ + 2 e⁻", "eV": {"ωB97M-V": 16.05, "PBE0-D3(BJ)": 16.18, "r²SCAN-D4": 16.46, "B2GP-PLYP-D3(BJ)": 16.2}, "agreement": "They agree on its sign, and span 0.41 eV (3% of ωB97M-V's).", "of_which_eV": {"zero-point": -0.05, "spin–orbit": -0.02}, "dissociation_energy_of_NbCl4(OSiMe3)⁺_into_these_in_ωB97M-V_eV": 6.58}, {"dissociative attachment": "e⁻ + NbCl4(OSiMe3) → NbCl3(OSiMe3)⁻ + Cl", "eV": {"ωB97M-V": 1.06, "PBE0-D3(BJ)": 1.33, "r²SCAN-D4": 1.65, "B2GP-PLYP-D3(BJ)": 1.48}, "agreement": "They agree on its sign, and span 0.59 eV (56% of ωB97M-V's).", "of_which_eV": {"zero-point": -0.09, "spin–orbit": -0.04}, "dissociation_energy_of_NbCl4(OSiMe3)⁻_into_these_in_ωB97M-V_eV": 4.06}, {"dissociative attachment": "e⁻ + NbCl4(OSiMe3) → NbCl3(OSiMe3) + Cl⁻", "eV": {"ωB97M-V": -0.52, "PBE0-D3(BJ)": -0.31, "r²SCAN-D4": -0.14, "B2GP-PLYP-D3(BJ)": -0.2}, "agreement": "They agree on its sign, and span 0.38 eV (73% of ωB97M-V's).", "of_which_eV": {"zero-point": -0.05, "spin–orbit": 0.0}, "dissociation_energy_of_NbCl4(OSiMe3)⁻_into_these_in_ωB97M-V_eV": 2.49}, {"ion pair": "e⁻ + NbCl4(OSiMe3) → NbCl3(OSiMe3)⁺ + Cl⁻ + e⁻", "eV": {"ωB97M-V": 6.4, "PBE0-D3(BJ)": 6.42, "r²SCAN-D4": 6.42, "B2GP-PLYP-D3(BJ)": 6.43}, "agreement": "They agree on its sign, and span 0.03 eV (0% of ωB97M-V's).", "of_which_eV": {"zero-point": -0.03, "spin–orbit": 0.0}}]}, {"parts": [{"species": "NbCl4", "name": "niobium tetrachloride", "spins": {"NbCl4": "doublet", "NbCl4⁺": "singlet", "NbCl4⁻": "triplet"}, "in_ωB97M-V_eV": {"adiabatic ionisation energy": 7.92, "adiabatic electron affinity": 2.69}}, {"species": "OSiMe3", "name": "trimethylsiloxyl radical", "spins": {"OSiMe3": "doublet", "OSiMe3⁺": "singlet", "OSiMe3⁻": "singlet"}, "in_ωB97M-V_eV": {"adiabatic ionisation energy, to OSiMe3⁺ (rearranged)": 5.95, "adiabatic electron affinity": 2.89}, "notes": ["OSiMe3⁺ has 1 stretched or broken Si–C bond (2.78 Å) and 1 new C–O contact at a bonding distance (1.45 Å).", "In the search's def2-SVP, the lowest form with the neutral's bonds is a triplet 3.8 eV higher, which may not be a minimum."]}], "thresholds": [{"bond dissociation energy at 0 K": "NbCl4(OSiMe3) → NbCl4 + OSiMe3", "eV": {"ωB97M-V": 3.96, "PBE0-D3(BJ)": 3.97, "r²SCAN-D4": 4.07, "B2GP-PLYP-D3(BJ)": 4.33}, "agreement": "They agree on its sign, and span 0.37 eV (9% of ωB97M-V's).", "of_which_eV": {"zero-point": -0.09, "spin–orbit": 0.0}}, {"dissociative ionisation": "e⁻ + NbCl4(OSiMe3) → NbCl4⁺ + OSiMe3 + 2 e⁻", "eV": {"ωB97M-V": 11.89, "PBE0-D3(BJ)": 11.74, "r²SCAN-D4": 11.66, "B2GP-PLYP-D3(BJ)": 11.95}, "agreement": "They agree on its sign, and span 0.29 eV (2% of ωB97M-V's).", "of_which_eV": {"zero-point": -0.06, "spin–orbit": 0.0}, "dissociation_energy_of_NbCl4(OSiMe3)⁺_into_these_in_ωB97M-V_eV": 2.41}, {"dissociative ionisation": "e⁻ + NbCl4(OSiMe3) → NbCl4 + OSiMe3⁺ (rearranged) + 2 e⁻", "eV": {"ωB97M-V": 9.91, "PBE0-D3(BJ)": 10.01, "r²SCAN-D4": 10.21, "B2GP-PLYP-D3(BJ)": 10.23}, "agreement": "They agree on its sign, and span 0.32 eV (3% of ωB97M-V's).", "of_which_eV": {"zero-point": 0.01, "spin–orbit": 0.0}, "dissociation_energy_of_NbCl4(OSiMe3)⁺_into_these_in_ωB97M-V_eV": 0.44}, {"dissociative attachment": "e⁻ + NbCl4(OSiMe3) → NbCl4⁻ + OSiMe3", "eV": {"ωB97M-V": 1.27, "PBE0-D3(BJ)": 1.42, "r²SCAN-D4": 1.64, "B2GP-PLYP-D3(BJ)": 1.83}, "agreement": "They agree on its sign, and span 0.56 eV (44% of ωB97M-V's).", "of_which_eV": {"zero-point": -0.12, "spin–orbit": 0.0}, "dissociation_energy_of_NbCl4(OSiMe3)⁻_into_these_in_ωB97M-V_eV": 4.28}, {"dissociative attachment": "e⁻ + NbCl4(OSiMe3) → NbCl4 + OSiMe3⁻", "eV": {"ωB97M-V": 1.07, "PBE0-D3(BJ)": 1.23, "r²SCAN-D4": 1.3, "B2GP-PLYP-D3(BJ)": 1.37}, "agreement": "They agree on its sign, and span 0.30 eV (28% of ωB97M-V's).", "of_which_eV": {"zero-point": -0.11, "spin–orbit": 0.0}, "dissociation_energy_of_NbCl4(OSiMe3)⁻_into_these_in_ωB97M-V_eV": 4.08}, {"ion pair": "e⁻ + NbCl4(OSiMe3) → NbCl4⁻ + OSiMe3⁺ (rearranged) + e⁻", "eV": {"ωB97M-V": 7.22, "PBE0-D3(BJ)": 7.46, "r²SCAN-D4": 7.79, "B2GP-PLYP-D3(BJ)": 7.73}, "agreement": "They agree on its sign, and span 0.57 eV (8% of ωB97M-V's).", "of_which_eV": {"zero-point": -0.02, "spin–orbit": 0.0}}]}], "notes": ["In ωB97M-V the lowest dissociative ionisation here is e⁻ + NbCl4(OSiMe3) → NbCl4 + OSiMe3⁺ (rearranged) + 2 e⁻, at 9.91 eV. Another is lower in PBE0-D3(BJ), r²SCAN-D4 and B2GP-PLYP-D3(BJ).", "Of the thresholds given, the lowest whose ion keeps its own bonds is e⁻ + NbCl4(OSiMe3) → NbCl3(OSiMe3)⁺ + Cl + 2 e⁻, at 9.98 eV.", "In ωB97M-V the lowest dissociative attachment here is e⁻ + NbCl4(OSiMe3) → NbCl3(OSiMe3) + Cl⁻, at -0.52 eV. It's the lowest in the other methods too."]}, "structures": [{"species": "NbCl4(OSiMe3)", "spin": "singlet", "in_ωB97X-D3(BJ)": {"parts": [{"part": "Nb", "count": 1, "Hirshfeld_charge_e": 0.82}, {"part": "Cl", "count": 2, "distances_Å": {"Nb–Cl": 2.291}, "Hirshfeld_charge_e": -0.18}, {"part": "Cl", "count": 1, "distances_Å": {"Nb–Cl": 2.342}, "Hirshfeld_charge_e": -0.22}, {"part": "Cl", "count": 1, "distances_Å": {"Nb–Cl": 2.318}, "Hirshfeld_charge_e": -0.22}, {"part": "OSiMe3", "count": 1, "distances_Å": {"Nb–O": 1.788}, "Hirshfeld_charge_e": -0.02}], "angles_degrees": {"Cl–Nb–Cl": [87, 88, 89, 133, 170], "Cl–Nb–O": [94, 97, 113]}, "zero_point_energy_eV": 3.314, "atoms_Å": "Nb 0.000 0.000 0.000; Cl -0.241 2.277 0.093; Cl 1.683 -1.371 -0.735; Cl -0.718 0.120 -2.226; Cl 1.056 0.083 2.062; C -4.062 -0.395 -0.463; Si -2.936 -1.688 0.239; C -2.529 -3.042 -0.960; C -3.494 -2.319 1.891; O -1.450 -0.890 0.549; H -3.649 0.019 -1.396; H -4.206 0.433 0.249; H -5.050 -0.828 -0.686; H -1.790 -3.738 -0.533; H -3.435 -3.617 -1.211; H -2.116 -2.626 -1.891; H -4.452 -2.854 1.792; H -2.756 -3.015 2.319; H -3.639 -1.490 2.601"}}, {"species": "NbCl4(OSiMe3)⁺", "spin": "doublet", "⟨S²⟩_in_ωB97M-V": 0.76, "starts_relaxed": {"by the learned potential": 27, "by DFT": 3}, "in_ωB97X-D3(BJ)": {"parts": [{"part": "Nb", "count": 1, "Hirshfeld_charge_e": 0.85, "Hirshfeld_spin": 0.01}, {"part": "Cl", "count": 2, "distances_Å": {"Nb–Cl": 2.422}, "Hirshfeld_charge_e": 0.04, "Hirshfeld_spin": 0.5}, {"part": "Cl", "count": 2, "distances_Å": {"Nb–Cl": 2.232}, "Hirshfeld_charge_e": -0.06, "Hirshfeld_spin": 0.0}, {"part": "OSiMe3", "count": 1, "distances_Å": {"Nb–O": 1.744}, "Hirshfeld_charge_e": 0.19, "Hirshfeld_spin": 0.0}], "angles_degrees": {"Cl–Nb–Cl": [63, 89, 90, 101, 142, 144], "Cl–Nb–O": [105, 106]}, "zero_point_energy_eV": 3.312, "atoms_Å": "Nb 0.000 0.000 0.000; Cl -0.212 2.289 0.763; Cl 1.247 -1.310 -1.307; Cl 0.087 1.748 -1.678; Cl 0.733 -0.580 2.029; C -4.406 -0.485 -0.666; Si -3.121 -1.608 0.031; C -2.721 -3.089 -0.992; C -3.239 -1.917 1.846; O -1.623 -0.631 -0.094; H -4.197 -0.231 -1.717; H -4.492 0.446 -0.085; H -5.386 -0.990 -0.634; H -1.854 -3.639 -0.592; H -3.581 -3.779 -0.989; H -2.516 -2.817 -2.039; H -4.131 -2.531 2.056; H -2.363 -2.468 2.223; H -3.341 -0.979 2.414"}}, {"species": "NbCl4(OSiMe3)⁻", "spin": "doublet", "⟨S²⟩_in_ωB97M-V": 0.75, "starts_relaxed": {"by the learned potential": 27, "by DFT": 3}, "in_ωB97X-D3(BJ)": {"parts": [{"part": "Nb", "count": 1, "Hirshfeld_charge_e": 0.64, "Hirshfeld_spin": 0.81}, {"part": "Cl", "count": 2, "distances_Å": {"Nb–Cl": 2.353}, "Hirshfeld_charge_e": -0.31, "Hirshfeld_spin": 0.05}, {"part": "Cl", "count": 1, "distances_Å": {"Nb–Cl": 2.439}, "Hirshfeld_charge_e": -0.35, "Hirshfeld_spin": 0.05}, {"part": "Cl", "count": 1, "distances_Å": {"Nb–Cl": 2.412}, "Hirshfeld_charge_e": -0.38, "Hirshfeld_spin": 0.06}, {"part": "OSiMe3", "count": 1, "distances_Å": {"Nb–O": 1.851}, "Hirshfeld_charge_e": -0.28, "Hirshfeld_spin": 0.0}], "angles_degrees": {"Cl–Nb–Cl": [88, 89, 123, 174], "Cl–Nb–O": [92, 94, 117, 120]}, "zero_point_energy_eV": 3.289, "atoms_Å": "Nb 0.000 0.000 0.000; Cl -0.838 2.182 -0.274; Cl 2.033 -0.731 -0.938; Cl -1.102 -0.598 -2.092; Cl 1.213 0.748 1.946; C -3.804 -0.485 0.464; Si -2.598 -1.798 1.005; C -2.681 -3.305 -0.090; C -2.918 -2.278 2.785; O -1.056 -1.185 0.952; H -3.595 -0.186 -0.574; H -3.712 0.410 1.099; H -4.842 -0.854 0.529; H -1.962 -4.068 0.246; H -3.691 -3.748 -0.074; H -2.430 -3.026 -1.125; H -3.928 -2.706 2.903; H -2.185 -3.027 3.124; H -2.835 -1.399 3.444"}}], "run_times": ["ωB97X-D3(BJ) relaxations of a neutral species, with its vibrations, and its single points in four functionals and with spin–orbit coupling, and its ions at that structure, its Hartree–Fock orbitals and its dipole in small fields, in PySCF, 2 runs (18 to 19 atoms): 1,976 to 2,036 s each on 16 vCPUs (AMD EPYC, Intel Xeon).", "search over the ions' shapes, conformers and spins, with the learned potential OrbMol-v2, 4 runs (5 to 19 atoms): 20 to 112 s each on 4 vCPUs (AMD EPYC).", "ωB97X-D3(BJ) relaxations of a cation, with its vibrations, and its single points in four functionals and with spin–orbit coupling, in PySCF, 2 runs (18 to 19 atoms): 1,047 to 1,961 s each on 16 vCPUs (AMD EPYC).", "ωB97X-D3(BJ) relaxations of an anion, with its vibrations, and its single points in four functionals and with spin–orbit coupling, in PySCF, 2 runs (18 to 19 atoms): 2,746 to 2,905 s each on 16 vCPUs (AMD EPYC).", "search over shapes, conformers and spins, with the learned potential OrbMol-v2 (18 atoms): 33 s on 4 vCPUs (AMD EPYC).", "ωB97X-D3(BJ) relaxations of a neutral species, with its vibrations, and its single points in four functionals and with spin–orbit coupling, and its ions at that structure, its Hartree–Fock orbitals and its dipole in small fields, in PySCF, 2 runs (1 to 14 atoms): 20 to 1,105 s each on 4 vCPUs (AMD EPYC).", "ωB97X-D3(BJ) relaxations of a cation, with its vibrations, and its single points in four functionals and with spin–orbit coupling, in PySCF, 2 runs (1 to 14 atoms): 14 to 470 s each on 4 vCPUs (AMD EPYC).", "ωB97X-D3(BJ) relaxations of an anion, with its vibrations, and its single points in four functionals and with spin–orbit coupling, in PySCF, 2 runs (1 to 14 atoms): 13 to 505 s each on 4 vCPUs (AMD EPYC).", "ωB97X-D3(BJ) relaxations of a neutral species, with its vibrations, and its single points in four functionals and with spin–orbit coupling, and its ions at that structure, its Hartree–Fock orbitals and its dipole in small fields, in PySCF (5 atoms): 630 s on 8 vCPUs (AMD EPYC).", "ωB97X-D3(BJ) relaxations of a cation, with its vibrations, and its single points in four functionals and with spin–orbit coupling, in PySCF (5 atoms): 437 s on 8 vCPUs (AMD EPYC).", "ωB97X-D3(BJ) relaxations of an anion, with its vibrations, and its single points in four functionals and with spin–orbit coupling, in PySCF (5 atoms): 1,121 s on 8 vCPUs (AMD EPYC)."]}